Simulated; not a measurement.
{"formula": "Ba6SrCa", "space_group": "Amm2", "property": "magnetic moments under pressure", "method": {"name": "r²SCAN, from cells of slightly less and more volume with the shape and atoms relaxed, at 0 K", "program": "dft", "known_error": "In our tests of r²SCAN on three strongly magnetic metals, the net moment's fall with pressure was within 12% of the measured one in two of them, but three times too small in YFe₂, and in 29 crystals whose d ln m/d ln V was 1 or more, another meta-GGA found no magnetic order in half, and typically differed by a factor of two in the rest."}, "caution": "Some of these results are doubtful; see the notes after them.", "values": {"log_moment_slope_with_log_volume": 0.4, "hydrostatic_bulk_modulus_GPa": 9.1}, "structure": {"cell": {"a": 6.857, "b": 14.382, "c": 10.085}, "sites": [["Ba", "2a", 0, 0, 0], ["Ba", "2b", 0.5, 0, 0.2543], ["Ba", "4d", 0, 0.2543, 0.2547], ["Ba", "4e", 0.5, 0.2465, 0.5056], ["Sr", "2a", 0, 0, 0.5106], ["Ca", "2b", 0.5, 0, 0.7537]], "relaxed_in": "r²SCAN", "starting_structure": "a calculated one from the Alexandria database"}, "ground_state": {"method": "r²SCAN", "program": "dft", "energy_above_hull_meV_per_atom": 9, "magnetic_order": "antiferromagnetic"}, "notes_on_the_results": {"notes": ["With 2% less and more volume (steps of 0.02 in ln V), and the shape and atoms relaxed, in the same magnetic order, the pressure changes by +0.19 and −0.18 GPa, which is a bulk modulus of 9.1 GPa. Each 1% of volume changes a by 0.39%, b by 0.34% and c by 0.27%.", "The integral of the spin density's size, which is 0.55 μB per atom, changes by −0.87% when squeezed and by +0.74% when stretched, so d ln m/d ln V is 0.40.", "In this method a strain lowers the structure's energy, so it is mechanically unstable, and these results are for it with its symmetry kept.", "The remaining notes are on the crystal's structure and ground state.", "Only some starts reach its moments, and DFT often gives such a metal moments that the real one lacks, so this one's may not be real."]}, "run_times": {"this_property": ["r²SCAN relaxation in a fixed cell, 8 runs (8 atoms, 192 k-points, spin-polarised): from 2.1 min (1 step) to 3.8 min (3 steps) on 16 vCPUs (AMD EPYC), summing to 24 min."]}}